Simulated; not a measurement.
{"formula": "Ta6VOs", "space_group": "I4/mmm", "property": "Bader charges", "method": {"name": "r²SCAN, with Bader's analysis of the density", "program": "our DFT code", "known_error": "In our tests on over 100 crystals, our DFT code's and VASP's mean charges of an element differed by 0.01 e in the median, and by about 0.3 e at most, in perchlorates, where our DFT code's match a calculation with all the electrons."}, "notes": ["Sites are numbered by element in the order of the structure's list, and are given only where an element's atoms differ by 0.05 e or more.", "A Bader charge is not an oxidation state: in a salt it's usually smaller, and in an alloy it also counts how the atoms share the space.", "Our own script averages the atoms' charges, and gives any maximum of the density on a bond between two like atoms of a non-metal or metalloid to those atoms.", "Electrons between the atoms, as in an electride, count as an atom's unless the density has a maximum there.", "The values leave out spin–orbit coupling.", "The remaining notes are on the crystal's structure and ground state.", "r²SCAN can give a metal moments that are too large, or that the real one lacks, and can choose the wrong order."], "caution": "The crystal's structure or ground state is in some doubt; see the notes after the results.", "structure": {"cell": {"a": 4.552, "c": 13.05}, "sites": [["Ta", "4e", 0, 0, 0.2469], ["Ta", "8g", 0, 0.5, 0.1192], ["V", "2a", 0, 0, 0], ["Os", "2b", 0, 0, 0.5]], "relaxed_in": "r²SCAN", "starting_structure": "a calculated one from the Alexandria database"}, "values": {"mean_charges_e": {"Ta": 0.26, "V": 0.49, "Os": -2.03}, "charges_of_unlike_sites_e": {"Ta1": 0.01, "Ta2": 0.38}, "mean_basin_volumes_Å3": {"Ta": 16.8, "V": 11.9, "Os": 22.6}}, "ground_state": {"method": "r²SCAN", "program": "our DFT code", "energy_above_hull_meV_per_atom": 19, "magnetic_order": "ferromagnetic", "kind_of_order_is_decided_in_this_method": false}, "notes_on_the_results": {"notes": ["The remaining notes are on the crystal's structure and ground state.", "The magnetic order is undecided, since the lowest states are too close to rank with confidence."]}, "run_times": {"this_property": ["Our DFT code, r²SCAN single point with Bader charges (8 atoms, 1,024 k-points, spin-polarised): 22 s on 16 vCPUs (AMD EPYC)."]}}